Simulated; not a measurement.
{"formula": "Ba3CaSn2", "space_group": "Ibam", "property": "surface energy and band edges", "of": {"face": "(1 1 0)", "terminations": ["Sn, with Ba at 0.39 Å beneath it as cut", "Sn, with Ba at 0.57 Å beneath it as cut"]}, "method": {"name": "r²SCAN on a slab, with HSE06 for the band edges that are marked so", "program": "dft", "known_error": "In our tests on ten faces, ionisation energies were on average 0.4 eV off in HSE06 and 0.8 in r²SCAN, and up to 1.1 and 1.7 too low (MgO), and seven faces' affinities 0.3 and 0.4 eV off on average, and up to 0.9 and 1.2; the surface energy is untested."}, "notes": ["The slab's two sides differ, so its energy and stress are their means, and any pair of numbers is in the order of the terminations.", "The slab is bare and stoichiometric. A learned potential (PET-OMat) chose its cut and starting positions, from which r²SCAN relaxed it, with its middle held. A reconstruction may have been missed.", "The values leave out spin–orbit coupling."], "caution": "The crystal's structure or ground state is in some doubt; see the notes after the results.", "structure": {"cell": {"a": 7.947, "b": 17.17, "c": 7.553}, "sites": [["Ba", "4a", 0, 0, 0.25], ["Ba", "8j", 0.2141, 0.3167, 0], ["Ca", "4b", 0.5, 0, 0.25], ["Sn", "8j", 0.2264, 0.6164, 0]], "relaxed_in": "r²SCAN", "starting_structure": "a calculated one from the Alexandria database", "slab": {"atoms": 36, "thickness_A": 21.6, "surface_cell": {"a": 7.55, "b": 10.19, "gamma": 68.2}}}, "values": {"mean_surface_energy_J_per_m2": 0.54, "ionisation_energy_eV": [2.77, 3.37], "electron_affinity_eV": [2.47, 3.06], "ionisation_energy_hse06_eV": [2.87, 3.49], "electron_affinity_hse06_eV": [2.42, 3.04], "mean_tensile_surface_stress_averaged_over_directions_N_per_m": 0.1, "outer_atoms_move_out_from_slab_middle_A": [{"Sn": -0.67}, {"Sn": -0.29}]}, "ground_state": {"method": "r²SCAN", "program": "dft", "energy_above_hull_meV_per_atom": 58, "magnetic_order": "none"}, "notes_on_the_results": {"notes": ["The cut breaks 5.6 Ba–Sn (3.51 to 3.68 Å) and 2.8 Ca–Sn (3.29 Å) bonds per nm², besides 5.6 Ba–Ca (3.97 to 4.05 Å) and 2.8 Ba–Ba (4.32 Å) contacts, for the two new faces together.", "Another cut of this face gives 0.62 J/m².", "The remaining notes are on the crystal's structure and ground state.", "In r²SCAN, a gap as narrow as this crystal's is often half the real one, or less."]}, "run_times": {"this_property": ["The learned potential PET-OMat, first guess at the structure, which DFT may not use (12 atoms): 8 s on 4 vCPUs (Intel Xeon).", "The learned potential PET-OMat, screening and relaxations of candidate slabs, 3 runs (at most 128 atoms): from 46 s (1 face) to 3.0 min (12 faces) on 16 vCPUs (Intel Xeon), summing to 5.0 min.", "r²SCAN relaxation in a fixed cell, 8 runs (9 k-points, cell with vacuum): from 15 s (24 atoms, 4 steps) to 55 s (36 atoms, 6 steps) on 16 vCPUs, summing to 4.8 min.", "r²SCAN single point, 7 runs: from 27 s (12 atoms, 4×4×4 k-mesh) to 62 s (24 atoms, 16 k-points, cell with vacuum) on 4 vCPUs, summing to 4.9 min.", "r²SCAN single point, 10 runs (cell with vacuum): from 14 s (24 atoms, 6 k-points) to 34 s (36 atoms, 16 k-points) on 16 vCPUs, summing to 4.1 min.", "r²SCAN single point with band energies, 4 runs (36 atoms, cell with vacuum): from 51 s (16 k-points, bands at 16 k-points) to 88 s (12 k-points, bands at 17 k-points) on 16 vCPUs, summing to 4.7 min.", "r²SCAN single point with band energies, 2 runs (12 atoms, bands at 1 k-point): 13 s (32 k-points) and 15 s (48 k-points) on 4 vCPUs (Intel Xeon).", "HSE06 single point with band energies (12 atoms, 32 k-points, bands at 1 k-point): 25 s on 32 vCPUs (Intel Xeon).", "HSE06 single point, 4 runs (24 atoms, cell with vacuum): from 62 s to 2.0 min (both of those: 6 k-points) on 16 vCPUs (AMD EPYC), summing to 5.9 min.", "Together these used 7.1 vCPU-hours.", "These runs were for 4 cuts of its faces together."]}}